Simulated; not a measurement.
{"formula": "HfNiRuAl", "space_group": "F-43m", "property": "Mössbauer parameters", "of": {"nucleus": "99Ru"}, "method": {"name": "r²SCAN", "program": "dft", "known_error": "In our tests its isomer shifts missed 11 measured ones by 0.06 mm/s on average, of a range of 1.9."}, "notes": ["The parameters are for atoms at rest. Velocities are for the γ ray of 89.4 keV.", "The hyperfine field rests on the calculated magnetic order, leaves out its orbital and dipolar parts, which can be as large, and isn't given as a value. In our tests on two oxides, with parallel spins, it was 0.9 and 2.9 times the measured one.", "The isomer shift is against Ru metal, from the density at the nucleus by a straight line that is fitted to the measured shifts of 11 sites. Four of those are complex ions, which we calculated in salts of our own choice.", "The values leave out spin–orbit coupling."], "caution": "The crystal's structure or ground state is in some doubt; see the notes after the results.", "structure": {"cell": {"a": 6.156}, "sites": [["Hf", "4a", 0, 0, 0], ["Ni", "4c", 0.25, 0.25, 0.25], ["Ru", "4d", 0.75, 0.75, 0.75], ["Al", "4b", 0.5, 0.5, 0.5]], "relaxed_in": "r²SCAN", "starting_structure": "a calculated one from the Alexandria database"}, "values": {"sites": {"Ru": {"isomer_shift_mm_per_s": -0.12, "quadrupole_coupling_mm_per_s": 0, "contact_hyperfine_field_T": null}}}, "ground_state": {"method": "r²SCAN", "program": "dft", "energy_above_hull_meV_per_atom": 83, "magnetic_order": "ferromagnetic"}, "notes_on_the_results": {"notes": ["At Ru the calculation gives a contact hyperfine field of +33.3 T, counted as positive along the crystal's net spin moment.", "By Löwdin's projections, Ru's d orbitals hold 7.57 electrons. These counts move charge from anions to cations, so they compare only between sites with like neighbours, and to about 0.03 electron.", "The remaining notes are on the crystal's structure and ground state.", "DFT often gives a metal weak moments that the real one lacks, so this one's may not be real."]}, "run_times": {"this_property": ["r²SCAN single point with electric field gradients (4 atoms, 26×26×26 k-mesh, spin-polarised): 68 s on 16 vCPUs (AMD EPYC).", "r²SCAN single point with electric field gradients (4 atoms, 19×19×19 k-mesh, spin-polarised): 71 s on 4 vCPUs (AMD EPYC).", "r²SCAN single point (4 atoms, 15×15×15 k-mesh, spin-polarised): 46 s on 4 vCPUs (AMD EPYC).", "Together these used 26 vCPU-minutes."]}}